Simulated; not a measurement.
{"formula": "In2Ge2O7", "space_group": "C2/m", "property": "pair of antisites", "of": {"defect": "Ge and In on each other's sites", "charge": 0}, "method": {"name": "r²SCAN supercell, relaxed in a fixed cell", "program": "dft", "known_error": "It wasn't checked against measurement; in seven tests a larger cell changed it by up to 0.34 eV, and may change it by more where the two atoms aren't neighbours or leave their sites."}, "notes": ["Two nearby atoms of unlike elements, from among Ge and In, were exchanged in a supercell of 88 atoms that repeats every 10.7 Å, and all atoms were relaxed in the fixed cell.", "Only the neutral defect was calculated, though in a crystal with a gap a charged one may cost less.", "The remaining notes are on the crystal's structure and ground state.", "The gap in r²SCAN is typically 20 to 30% too narrow, by our tests."], "values": {"energy_to_exchange_two_nearby_atoms_eV": 2.34}, "structure": {"cell": {"a": 6.7, "b": 8.825, "c": 4.944, "beta": 102.47}, "sites": [["In", "4g", 0, 0.3072, 0], ["Ge", "4i", 0.2338, 0, 0.407], ["O", "2c", 0, 0, 0.5], ["O", "4i", 0.4087, 0, 0.7269], ["O", "8j", 0.2399, 0.1654, 0.2116]], "relaxed_in": "r²SCAN", "starting_structure": "a measured one from the Crystallography Open Database"}, "ground_state": {"method": "r²SCAN", "program": "dft", "energy_above_hull_meV_per_atom": 0, "magnetic_order": "none"}, "notes_on_the_results": {"notes": ["The cheapest pair is Ge–In (3.53 Å), whose exchange takes 2.34 eV.", "The mean distance to the atoms that were nearest to each site goes from 1.75 to 2.04 Å with In on Ge's site and from 2.18 to 1.94 Å with Ge on In's site. The distances that shorten by 0.4 Å or more, to under 3.6 Å, are 1 Ge–O from 2.62 to 2.15 Å, 1 In–O from 3.67 to 2.76 Å, 2 In–O from 3.67 to 3.08 Å, 1 In–O from 3.67 to 3.24 Å, 1 In–O from 4.08 to 3.56 Å, 1 O–O from 3.15 to 2.73 Å and 10 more, which may include new bonds. One O atom moves by 0.8 Å.", "The crystal's gap in r²SCAN is 2.75 eV, and the swap leaves no level deep in it, and no free electrons or holes. Its filled levels lie up to about 0.1 eV above the valence band.", "The swap is set against the supercell relaxed without it, which lies 0.02 eV under the undistorted crystal. A learned potential (PET-OMat) finds the crystal itself ready to distort, as DFT does, so DFT started from the undistorted crystal. Other minima weren't looked for, and one may be lower. Also relaxed: Ge–In (3.42 Å), 0.20 eV higher; Ge–In (3.52 Å), 0.46 eV higher."]}, "run_times": {"this_property": ["The learned potential PET-OMat, relaxations of a supercell with an antisite pair (88 atoms, 3 defect positions): 1.7 min on 16 vCPUs (AMD EPYC).", "r²SCAN relaxation in a fixed cell, 4 runs (88 atoms, 9 k-points): from 6.9 min to 15 min (both of those: 11 steps) on 16 vCPUs, summing to 39 min.", "r²SCAN single point, 8 runs (88 atoms): from 65 s (18 k-points) to 7.1 min (9 k-points, spin-polarised) on 16 vCPUs, summing to 25 min.", "r²SCAN single point, 2 runs (11 atoms): 5 s (72 k-points) and 7 s (144 k-points) on 4 vCPUs (AMD EPYC).", "Together these used 18 vCPU-hours.", "Its runs, timed or not, include those on the perfect crystal."]}}